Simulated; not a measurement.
{"series": "Defects on a site of Mo in C11b MoSi2", "what_changes": "the guest", "about": "These values are gathered from the members' own records, and the series may have further members that aren't given here. A pair of members is compared in the methods that have both. The methods disagree on it if two put it in opposite orders, each by more than any stated margin, and it's otherwise too close to tell if one is within that margin. Signs are counted likewise. A percentage is null where the mean size is within the margin. Agreement between methods doesn't show that they're right.", "quantities": [{"quantity": "the relaxation volume, in Å³", "methods_and_checks": ["Plane-wave PAW DFT, from supercells' stresses, with each method on its own lattice. On about 4×4×4 k-points the main method (PBEsol, or RPBE in Fe, Co and Ni) missed 63 measured volumes of solutes and vacancies in elemental metals by just over 25% of their mean size on average, with every clear sign right, which narrowly fails a mark that was set beforehand. It was worst in iron and for both vacancies that were checked, whose contractions came out about twice the measured ones. No compound was checked. The series' departures from straight lines depend on the k-mesh, and are unsure."], "members": [{"member": "Ag on a site of Mo", "PBEsol": 5.7, "r²SCAN": 6.0, "RPBE": 6.7}, {"member": "Al on a site of Mo", "PBEsol": 3.6, "r²SCAN": 3.3, "RPBE": 3.9}, {"member": "Au on a site of Mo", "PBEsol": 6.1, "r²SCAN": 6.4, "RPBE": 7.0}, {"member": "Be on a site of Mo", "PBEsol": -0.8, "r²SCAN": -0.9, "RPBE": -0.8}, {"member": "Cd on a site of Mo", "PBEsol": 9.0, "r²SCAN": 9.5, "RPBE": 10.3}, {"member": "Co on a site of Mo", "PBEsol": -3.8, "r²SCAN": -3.0, "RPBE": -3.2}, {"member": "Cr on a site of Mo", "PBEsol": -4.3, "r²SCAN": -4.5, "RPBE": -4.2}, {"member": "Cu on a site of Mo", "PBEsol": 0.4, "r²SCAN": 0.3, "RPBE": 1.0}, {"member": "Fe on a site of Mo", "PBEsol": -4.1, "r²SCAN": -3.5, "RPBE": -3.6}, {"member": "Ga on a site of Mo", "PBEsol": 5.1, "r²SCAN": 5.1, "RPBE": 6.1}, {"member": "Ge on a site of Mo", "PBEsol": 8.1, "r²SCAN": 8.0, "RPBE": 9.3}, {"member": "Hf on a site of Mo", "PBEsol": 6.6, "r²SCAN": 6.8, "RPBE": 7.5}, {"member": "In on a site of Mo", "PBEsol": 11.1, "r²SCAN": 11.3, "RPBE": 12.5}, {"member": "Ir on a site of Mo", "PBEsol": -0.4, "r²SCAN": -0.6, "RPBE": -0.2}, {"member": "Li on a site of Mo", "PBEsol": 1.0, "r²SCAN": 1.1, "RPBE": 1.3}, {"member": "Mg on a site of Mo", "PBEsol": 5.7, "r²SCAN": 5.8, "RPBE": 6.4}, {"member": "Mn on a site of Mo", "PBEsol": -5.0, "r²SCAN": -4.4, "RPBE": -4.9}, {"member": "Nb on a site of Mo", "PBEsol": 3.1, "r²SCAN": 3.2, "RPBE": 3.3}, {"member": "Ni on a site of Mo", "PBEsol": -2.2, "r²SCAN": -2.5, "RPBE": -1.8}, {"member": "P on a site of Mo", "PBEsol": 6.2, "r²SCAN": 7.1, "RPBE": 7.0}, {"member": "Pd on a site of Mo", "PBEsol": 2.3, "r²SCAN": 2.3, "RPBE": 2.9}, {"member": "Pt on a site of Mo", "PBEsol": 2.5, "r²SCAN": 2.4, "RPBE": 3.0}, {"member": "Re on a site of Mo", "PBEsol": -1.4, "r²SCAN": -1.6, "RPBE": -1.5}, {"member": "Rh on a site of Mo", "PBEsol": -0.4, "r²SCAN": -0.6, "RPBE": 0.0}, {"member": "Ru on a site of Mo", "PBEsol": -1.8, "r²SCAN": -2.0, "RPBE": -1.7}, {"member": "S on a site of Mo", "PBEsol": 6.5, "r²SCAN": 7.3, "RPBE": 7.3}, {"member": "Sb on a site of Mo", "PBEsol": 15.2, "r²SCAN": 15.3, "RPBE": 16.8}, {"member": "Sc on a site of Mo", "PBEsol": 6.2, "r²SCAN": 6.8, "RPBE": 7.2}, {"member": "Si on a site of Mo", "PBEsol": 3.8, "r²SCAN": 3.6, "RPBE": 4.6}, {"member": "Sn on a site of Mo", "PBEsol": 12.4, "r²SCAN": 12.4, "RPBE": 13.9}, {"member": "Ta on a site of Mo", "PBEsol": 3.0, "r²SCAN": 2.9, "RPBE": 3.3}, {"member": "Ti on a site of Mo", "PBEsol": 1.1, "r²SCAN": 1.1, "RPBE": 1.5}, {"member": "W on a site of Mo", "PBEsol": 0.3, "r²SCAN": 0.2, "RPBE": 0.3}, {"member": "Y on a site of Mo", "PBEsol": 13.4, "r²SCAN": 14.4, "RPBE": 14.7}, {"member": "Zn on a site of Mo", "PBEsol": 3.3, "r²SCAN": 3.4, "RPBE": 4.2}, {"member": "Zr on a site of Mo", "PBEsol": 7.8, "r²SCAN": 8.2, "RPBE": 8.5}, {"member": "a vacancy of Mo", "PBEsol": -3.0, "r²SCAN": -3.1, "RPBE": -3.0}, {"member": "vanadium on a site of Mo", "PBEsol": -2.5, "r²SCAN": -2.7, "RPBE": -2.3}], "agreement": {"margin": 0.7, "all methods": {"on_each_member's_sign": {"agree": 34, "disagree": 0, "too_close_to_tell": 4}, "on_each_pair's_order": {"agree": 640, "disagree": 0, "too_close_to_tell": 63}}, "r²SCAN against PBEsol": {"on_each_member's_sign": {"agree": 34, "disagree": 0, "too_close_to_tell": 4}, "on_each_pair's_order": {"agree": 643, "disagree": 0, "too_close_to_tell": 60}, "mean_difference": 0.132, "mean_absolute_difference_as_percent_of_the_mean_size": 5.8, "mean_absolute_difference_in_changes_between_members_as_percent_of_their_mean_size": 6.7}, "RPBE against PBEsol": {"on_each_member's_sign": {"agree": 34, "disagree": 0, "too_close_to_tell": 4}, "on_each_pair's_order": {"agree": 645, "disagree": 0, "too_close_to_tell": 58}, "mean_difference": 0.618, "mean_absolute_difference_as_percent_of_the_mean_size": 13.2, "mean_absolute_difference_in_changes_between_members_as_percent_of_their_mean_size": 9.0}}}]}